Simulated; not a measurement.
{"formula": "K3In3RhO8", "space_group": "R-3m", "property": "effective masses", "method": {"name": "r²SCAN without spin–orbit coupling or phonons, as the bare bands' conductivity masses, averaged over each edge's carriers at 300 K", "program": "The DFT code and BoltzTraP2 26.3.1", "known_error": "We have no test on magnets or on bands as narrow as its holes', whose masses depend strongly on the functional, and whose real carriers often hop as small polarons."}, "notes": ["A carrier's mass is the harmonic mean over directions.", "The distance to the next band is the least at one k-point, among the states within 0.1 eV of the edge.", "A density-of-states mass is that of one band with both spins which would hold as many carriers.", "Spin–orbit coupling on its heavy atoms can change the masses markedly.", "The moments are held in their order, which a real crystal may have lost at 300 K. Another order, even of nearly the same energy, can halve or double a heavy mass.", "Coordinates of k are in the reciprocal axes of the conventional cell.", "The remaining notes are on the crystal's structure and ground state.", "r²SCAN can choose the wrong magnetic order, or give one to a crystal that really has none."], "caution": "Some of these results are doubtful; see the notes after them.", "structure": {"cell": {"a": 6.484, "c": 18.445}, "sites": [["K", "9d", 0.5, 0, 0.5], ["In", "9e", 0.5, 0, 0], ["Rh", "3a", 0, 0, 0], ["O", "6c", 0, 0, 0.2726], ["O", "18h", 0.1549, 0.8451, 0.0575]], "relaxed_in": "r²SCAN", "starting_structure": "a calculated one from the Alexandria database"}, "values": {"electron_mass_mₑ": 2.6, "electron_masses_by_direction_mₑ": {"in the ab plane": 2.1, "along c": 5.3}, "electron_density_of_states_mass_mₑ": 1.4, "effective_density_of_conduction_states_at_300_K_per_cm3": 4.2e+19, "conduction_bottom_at": "Γ", "distance_to_the_next_conduction_band_of_its_spin_eV": 2.32, "distance_to_the_conduction_bottom_of_the_other_spin_eV": 1.98, "hole_mass_mₑ": 5.6, "hole_masses_by_direction_mₑ": {"in the ab plane": 4.3, "along c": 16}, "hole_density_of_states_mass_mₑ": 5.0, "effective_density_of_valence_states_at_300_K_per_cm3": 2.8e+20, "valence_top_at": "zone-boundary point k = (0, 0, 1.5)", "distance_to_the_next_valence_band_of_its_spin_eV": 0.0, "distance_to_the_valence_top_of_the_other_spin_eV": 0.21}, "ground_state": {"method": "r²SCAN", "program": "dft", "energy_above_hull_meV_per_atom": 18, "magnetic_order": "ferromagnetic", "kind_of_order_is_decided_in_this_method": false}, "notes_on_the_results": {"notes": ["Two bands of one spin meet at the valence top, to within 5 meV.", "The gap of these bands, 0.19 eV, is well under HSE06's, 1.52, but HSE06 can overstate the gaps of such compounds, so either may be the nearer.", "The real crystal may be a metal, without these band edges.", "The remaining notes are on the crystal's structure and ground state.", "The magnetic order is undecided, since the lowest states are too close to rank with confidence.", "The gap depends on the order: in r²SCAN and on the same k-points, another state, with opposed spins and no net moment, has a gap that is 0.10 eV wider.", "Without a U, the gap in r²SCAN of a compound with moments on an open d shell can be several times too narrow.", "The ground state leaves out spin–orbit coupling, which is strong on Rh, and can change or remove the moments, and with them the order and any gap."]}, "run_times": {"this_property": ["r²SCAN single point with band energies, 5 runs (15 atoms, 200 k-points, spin-polarised): from 8 s (bands at 32 k-points) to 49 s (bands at 320 k-points) on 16 vCPUs, summing to 2.3 min.", "BoltzTraP2, band interpolation and Boltzmann transport (15 atoms, 5 bands, 202 irreducible k-points): 5 s on 4 vCPUs (AMD EPYC).", "Together these used 37 vCPU-minutes."]}}